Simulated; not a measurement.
{"formula": "Rb2K3AtO6", "space_group": "C2/m", "property": "spin–orbit splittings at the band edges", "method": {"name": "r²SCAN with spin–orbit coupling", "program": "dft", "known_error": "In our tests on 11 semiconductors with no atom heavier than tellurium, r²SCAN's split-off energies were typically 5% under the measured ones (in Carrier and Wei, arXiv:cond-mat/0403409), while its gaps are usually too narrow, and its spin splittings have had only one test against measurement (Sakano et al., arXiv:1205.3005)."}, "notes": ["The bands, and so the gap, were made self-consistent with spin–orbit coupling, with no atom moved.", "The crystal has an inversion, which with time reversal keeps every level twofold, so no band's spins are split.", "Coordinates of k are in the reciprocal axes of the conventional cell.", "The remaining notes are on the crystal's structure and ground state.", "Nearly all the compounds of At from which the hull is built are copies of like elements' compounds, so a missing competing phase is likelier than usual.", "Spin–orbit coupling, left out unless a result names it, is strong in At. In our r²SCAN tests it raised four astatides' formation energies by 0.2 eV per At atom, lowered KAtF₄'s by as much, and narrowed the astatides' gaps by up to 0.9 eV.", "The gap in r²SCAN is typically 20 to 30% too narrow, by our tests."], "values": {"r²SCAN_gap_without_the_coupling_eV": 1.54, "r²SCAN_gap_with_the_coupling_eV": 1.58, "valence_top_at": "zone-boundary point k = (0.5, 0.5, −0.5)", "conduction_bottom_at": "Γ", "valence_spin_splitting_meV": 0, "valence_spin_splitting_coefficient_α_eV_Å": 0, "conduction_spin_splitting_meV": 0, "conduction_spin_splitting_coefficient_α_eV_Å": 0}, "structure": {"cell": {"a": 6.577, "b": 11.229, "c": 6.577, "beta": 112.38}, "sites": [["Rb", "4g", 0, 0.3211, 0], ["K", "2a", 0, 0, 0], ["K", "4h", 0, 0.1653, 0.5], ["At", "2d", 0, 0.5, 0.5], ["O", "4i", 0.3188, 0, 0.6875], ["O", "8j", 0.198, 0.3725, 0.6952]], "relaxed_in": "r²SCAN", "starting_structure": "a guess, made by putting other elements into another crystal's structure, with its cell estimated from like compounds, by learned potentials and a fit to DFT's volumes"}, "ground_state": {"method": "r²SCAN", "program": "dft", "energy_above_hull_meV_per_atom": 0, "magnetic_order": "none"}, "notes_on_the_results": {"notes": ["Without the coupling, neither edge is a threefold level that lies clear of the other bands, so no split-off energy is given."]}, "run_times": {"this_property": ["r²SCAN+SOC single point with band energies (12 atoms, 40 k-points, with a search for the band edges over many further k-points): 1.9 min on 16 vCPUs (AMD EPYC)."]}}